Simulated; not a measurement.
{"formula": "Na3PSe4", "space_group": "I-43m", "property": "piezoelectric response", "method": {"name": "r²SCAN, from the Berry phases and stresses of strained cells, the Born charges and the vibrations at Γ, at 0 K", "program": "dft", "known_error": "In our tests of r²SCAN on three crystals like wurtzite, d₃₃ was 2 to 20% from the measured one, and a soft crystal's coefficients, or those whose electrons' and atoms' parts largely cancel, can be much further off."}, "notes": ["The coefficients are the independent ones of one domain, in Voigt's notation, with x along a and y in the plane of a and b. e is for a held strain, and d for a free crystal. Both change sign in the inverted crystal.", "The remaining notes are on the crystal's structure and ground state.", "The gap in r²SCAN is typically 20 to 30% too narrow, by our tests."], "caution": "Some of these results are doubtful; see the notes after them.", "values": {"largest_longitudinal_e_C_per_m2": 0.98, "largest_longitudinal_d_pC_per_N": null, "largest_shear_d_pC_per_N": null, "size_of_hydrostatic_d_pC_per_N": 0.0, "largest_longitudinal_g_mV_m_per_N": 447, "largest_thickness_coupling_k2_percent": 25.5, "largest_shear_thickness_coupling_k2_percent": 66.1, "largest_clamped_film_e31f_C_per_m2": 1.53, "largest_harvesting_figure_GPa": null, "e_C_per_m2": {"e14": -0.85}, "d_pC_per_N": null, "elastic_constants_GPa": {"C11": 40.8, "C12": 14.6, "C44": 3.7}}, "structure": {"cell": {"a": 7.306}, "sites": [["Na", "6b", 0, 0.5, 0.5], ["P", "2a", 0, 0, 0], ["Se", "8c", 0.1758, 0.1758, 0.1758]], "relaxed_in": "r²SCAN", "starting_structure": "a calculated one from the Materials Project"}, "ground_state": {"method": "r²SCAN", "program": "dft", "energy_above_hull_meV_per_atom": 0, "magnetic_order": "none"}, "notes_on_the_results": {"notes": ["Strain coefficient, for a free crystal, as calculated but too unsure to count: d₁₄ = −229 pC/N.", "The longitudinal e is largest in size along [111], at −0.98 C/m². Of that, −0.25 comes from the electrons with the atoms held, and −0.73 from the atoms' shifts, to which the vibration at 71 cm⁻¹ (87% Na and 10% Se, by kinetic energy) gives −0.72.", "A plate's most nearly longitudinal thickness vibration has a coupling k² of up to 25.5%, with the plate's normal along [111]. Along it, the static permittivity with the cell held is 11.3, and the stiffness against stretching is 28 GPa. A shear thickness vibration's k² is up to 66.1%, with the normal along [110]. Its motion is along (x, y, z) = (0.00, 0.00, 1.00), with an e of 0.85 C/m² in size and a stiffness at zero field of 3.7 GPa. The static permittivity along that normal is 11.3.", "In a film that its substrate holds in the plane, the transverse coefficient e₃₁,f, which is the charge on its faces for a stretch in the plane, is up to 1.53 C/m² in size, with the film's normal along (x, y, z) = (0.39, 0.39, 0.84). With that normal, e₃₁,f is +1.53 C/m² for a stretch along (x, y, z) = (0.71, −0.71, 0.00), against +0.57 for one across that. Of the +1.53, +0.39 comes from the electrons with the atoms held, and +1.14 from the atoms' shifts, to which the vibration at 71 cm⁻¹ (87% Na and 10% Se, by kinetic energy) gives +1.11. Its square over the permittivity is too unsure to count as a result, since a small error in the forces would change that by more than a quarter.", "The strain coefficients d are too unsure to count one by one, since together they would change by more than a quarter with C₁₁, C₂₂, … C₆₆ each 1 GPa stiffer and the vibrations stiffer by their likely error. Most of that change comes from the elastic constants. So stiffened, the largest longitudinal d would be 76.3 pC/N and the largest shear coefficient would be 132 pC/N. A plate's largest voltage coefficient g is less sensitive, and is 447 mV m/N in size, with the field along [111]. The crystal isn't polar, so an equal pressure on all sides gives no polarisation.", "Those oversensitive figures came out as follows: e₃₁,f²/ε 15.2 GPa, the largest longitudinal d 132.3 pC/N and the largest shear coefficient 229.2 pC/N."]}, "run_times": {"this_property": ["r²SCAN DFPT Γ-point phonons, permittivity and Born charges with their ground state (8 atoms, 5×5×5 k-mesh, further k-points of its own for the field's response): 23 s on 16 vCPUs (AMD EPYC).", "r²SCAN single point with Berry-phase polarisation, 3 runs (8 atoms, 6×6×6 k-mesh): 10 to 23 s each on 4 vCPUs (AMD EPYC), summing to 51 s.", "Together these used 9.5 vCPU-minutes."]}}